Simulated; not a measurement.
{"material": "YRh₂ on GaSb(001)", "family": "metallic compounds on III–V and II–VI semiconductors", "design": {"semiconductor": "GaSb", "face": "(001)", "contact": "YRh2"}, "name": "YRh₂ on GaSb(001)", "semiconductor": "GaSb", "semiconductor_face": "(001)", "contact": "YRh2", "contact_structure": "relaxed from COD 1537870", "contact_space_group": "Fd-3m", "spin": "none, so any magnetic order is left out", "terminating_element": null, "segregated_element": null, "method": "Periodic cells of alternating semiconductor and contact, each with two interfaces and its own orientation of the contact, which takes the strain. The learned potential PET-MAD chose each cell's endings and arrangement. Our DFT code then relaxed all but the semiconductor's middle in r²SCAN (PAW, 480 eV). A barrier joins r²SCAN's Fermi level to the bulk's HSE06 band edges through the electrostatic potential in that middle, with spin–orbit coupling in the valence edge. It and the interface energy are means of the cell's two interfaces. The interface energy is against the bulk semiconductor and the strained contact, whose strain energy is the learned potential's, at the chemical potentials given, and against the pure element for any added atoms. A relaxation has settled once its forces are under 0.12 eV/Å and the next step promises under 0.03 eV, or once they are under 0.35 eV/Å and two steps have gained under 0.03 eV.", "check_against_measurements": {"summary": "This method failed its comparison with measurements on such contacts. Against 47 published barriers of cleanly laid contacts on III–V crystals, nearly all pure metals and two on an antimony-covered face, it was 0.30 eV off (root mean square), and 0.19 eV too low on average. The difference between two contacts on one crystal was 0.22 eV off, which is worse than the 0.17 eV of predicting none, though the difference between two semiconductors under one metal did beat that. These compounds, the ordered alloys and interface energies are unchecked. So these values are this method's, and aren't known to be a real contact's.", "properties": {}}, "notes": ["every interface is clean and at 0 K; the search lets the outer 3 to 4 Å of each crystal mix, which for a reactive metal can take up most or all of the contact, as that may be only 11 Å thick", "the search is short and can miss the lowest arrangement, and the barriers have no image lowering or band bending", "the k-mesh is shifted to leave out the zone's centre, so states at a band's very edge aren't sampled; a negative barrier means that the Fermi level lies in the band, and its size is rough", "VASP supplied the band edges' small steps from the k-mesh to the true extrema, and the spin–orbit shift"], "caution": "Some of these results are doubtful; see the notes after them.", "electron_barrier_eV": 0.12, "hole_barrier_eV": 0.42, "hse06_band_gap_eV": 0.54, "interface_energy_J_per_m2": 0.26, "values_are": "means over the cells", "cells_without_a_result": 0, "barrier_standard_error_eV": 0.13, "barrier_standard_error_is": "from the difference between a cell's two interfaces", "chemical_potentials_against_the_elements_eV": {"Ga": -0.23, "Sb": -0.23, "Y": -1.18, "Rh": -0.59}, "cells": [{"contact_face": "(110)", "contact_strains_percent": [0.2, -5.6], "area_angstrom2": 112.8, "formula": "Ga48Rh65Sb47Y36", "electron_barrier_eV": 0.16, "hole_barrier_eV": 0.38, "interface_energy_J_per_m2": 0.26, "rough_electron_barriers_at_the_semiconductors_upper_and_lower_faces_from_the_field_in_its_middle_eV": [0.31, 0.01], "k_mesh": [4, 2, 1], "largest_force_eV_per_angstrom": 0.089, "relaxation_settled": true, "thickest_mixed_layer_angstrom": 2.9, "contact_atoms": 101, "contact_atoms_over_3.6_angstrom_from_the_semiconductors": 59, "structure_from_the_learned_potential": {"lattice_angstrom": [[8.672, 0.0, 0.0], [0.0, 13.008, 0.0], [2.534, -0.114, 39.136]], "species": ["Y", "Y", "Y", "Y", "Y", "Y", "Rh", "Rh", "Rh", "Rh", "Rh", "Rh", "Rh", "Rh", "Rh", "Rh", "Rh", "Rh", "Y", "Y", "Rh", "Rh", "Y", "Ga", "Y", "Rh", "Y", "Y", "Rh", "Rh", "Ga", "Ga", "Ga", "Ga", "Ga", "Rh", "Y", "Sb", "Sb", "Sb", "Sb", "Sb", "Sb", "Ga", "Ga", "Ga", "Ga", "Ga", "Ga", "Sb", "Sb", "Sb", "Sb", "Sb", "Sb", "Ga", "Ga", "Ga", "Ga", "Ga", "Ga", "Sb", "Sb", "Sb", "Sb", "Sb", "Sb", "Ga", "Ga", "Ga", "Ga", "Ga", "Ga", "Sb", "Sb", "Sb", "Sb", "Sb", "Sb", "Ga", "Ga", "Ga", "Ga", "Ga", "Ga", "Sb", "Sb", "Sb", "Sb", "Sb", "Sb", "Ga", "Ga", "Ga", "Ga", "Ga", "Ga", "Sb", "Sb", "Sb", "Sb", "Sb", "Sb", "Ga", "Ga", "Ga", "Ga", "Ga", "Ga", "Sb", "Sb", "Sb", "Sb", "Sb", "Sb", "Y", "Ga", "Ga", "Ga", "Ga", "Rh", "Sb", "Sb", "Sb", "Ga", "Rh", "Sb", "Sb", "Y", "Rh", "Rh", "Rh", "Y", "Ga", "Y", "Y", "Rh", "Rh", "Rh", "Rh", "Rh", "Rh", "Y", "Y", "Rh", "Y", "Rh", "Rh", "Rh", "Rh", "Rh", "Y", "Y", "Y", "Rh", "Rh", "Rh", "Rh", "Rh", "Rh", "Rh", "Rh", "Rh", "Y", "Y", "Y", "Y", "Y", "Y", "Rh", "Rh", "Rh", "Rh", "Rh", "Rh", "Rh", "Rh", "Rh", "Rh", "Rh", "Rh", "Y", "Y", "Y", "Y", "Y", "Y", "Rh", "Rh", "Rh", "Rh", "Rh", "Rh", "Rh", "Rh", "Rh"], "cartesian_positions_angstrom": [[8.114, 0.461, -15.881], [5.171, 7.993, -15.838], [2.394, 12.365, -15.824], [8.137, 3.7, -15.795], [2.265, 9.115, -15.801], [5.175, 4.776, -15.738], [5.25, 12.928, -15.787], [3.832, 2.106, -15.764], [0.839, 6.374, -15.75], [8.105, 8.565, -15.702], [6.626, 10.7, -15.621], [2.304, 4.188, -15.603], [7.34, 6.379, -14.358], [5.984, 2.064, -14.338], [4.346, 10.862, -14.3], [2.873, 6.363, -14.209], [1.782, 1.955, -14.214], [0.226, 10.701, -14.186], [6.727, 12.354, -13.256], [6.515, 8.989, -13.206], [8.21, 1.964, -13.107], [3.689, 8.654, -13.122], [3.81, 0.449, -13.053], [0.916, 12.764, -13.06], [0.929, 8.155, -13.048], [5.138, 6.416, -13.057], [0.754, 4.733, -13.026], [3.939, 3.779, -12.93], [6.69, 4.2, -12.813], [2.24, 10.872, -12.002], [4.607, 10.685, -11.767], [7.3, 6.427, -11.718], [3.102, 6.55, -11.658], [6.19, 1.968, -11.665], [1.589, 2.092, -11.598], [8.312, 0.608, -10.751], [8.525, 10.868, -10.551], [2.258, 12.878, -10.199], [5.876, 12.726, -10.211], [2.256, 8.77, -10.177], [6.568, 4.212, -10.1], [6.524, 8.476, -10.084], [2.219, 4.378, -10.076], [4.404, 4.37, -8.527], [0.055, 8.567, -8.502], [0.029, 4.324, -8.5], [4.347, 8.64, -8.504], [8.611, 0.105, -8.408], [4.13, 0.005, -8.264], [4.329, 2.236, -6.909], [4.329, 6.499, -6.93], [4.327, 10.781, -6.897], [0.018, 2.212, -6.878], [0.013, 6.475, -6.919], [-0.011, 10.838, -6.969], [6.504, 10.84, -5.366], [6.504, 2.168, -5.366], [6.504, 6.504, -5.366], [2.168, 10.84, -5.366], [2.168, 2.168, -5.366], [2.168, 6.504, -5.366], [6.504, 13.008, -3.833], [6.504, 4.336, -3.833], [6.504, 8.672, -3.833], [2.168, 13.008, -3.833], [2.168, 4.336, -3.833], [2.168, 8.672, -3.833], [0.0, 8.672, -2.3], [0.0, 0.0, -2.3], [0.0, 4.336, -2.3], [4.336, 8.672, -2.3], [4.336, 0.0, -2.3], [4.336, 4.336, -2.3], [0.0, 10.84, -0.766], [0.0, 2.168, -0.766], [0.0, 6.504, -0.766], [4.336, 10.84, -0.766], [4.336, 2.168, -0.766], [4.336, 6.504, -0.766], [2.168, 6.504, 0.766], [2.168, 10.84, 0.766], [2.168, 2.168, 0.766], [6.504, 6.504, 0.766], [6.504, 10.84, 0.766], [6.504, 2.168, 0.766], [2.168, 8.672, 2.3], [2.168, 13.008, 2.3], [2.168, 4.336, 2.3], [6.504, 8.672, 2.3], [6.504, 13.008, 2.3], [6.504, 4.336, 2.3], [4.336, 4.336, 3.833], [4.336, 8.672, 3.833], [4.336, 0.0, 3.833], [0.0, 4.336, 3.833], [0.0, 8.672, 3.833], [0.0, 0.0, 3.833], [4.336, 6.504, 5.366], [4.336, 10.84, 5.366], [4.336, 2.168, 5.366], [0.0, 6.504, 5.366], [0.0, 10.84, 5.366], [0.0, 2.168, 5.366], [6.489, 2.146, 6.893], [6.511, 6.589, 6.908], [6.508, 10.824, 6.867], [2.177, 2.039, 6.943], [2.173, 6.523, 6.896], [2.153, 10.789, 6.924], [2.308, 4.321, 8.357], [6.574, 4.393, 8.364], [6.271, 12.955, 8.425], [2.319, 8.624, 8.551], [2.191, 12.874, 8.591], [6.31, 8.769, 8.57], [4.224, 10.716, 9.693], [0.048, 8.961, 9.728], [8.506, 12.464, 9.758], [0.129, 4.439, 9.799], [4.457, 4.51, 9.943], [7.052, 10.507, 10.768], [4.113, 2.001, 10.884], [8.541, 2.006, 11.096], [0.33, 6.704, 11.271], [5.792, 12.698, 11.38], [2.957, 9.168, 11.548], [3.549, 6.663, 12.178], [0.635, 10.382, 12.214], [6.388, 8.15, 12.262], [8.109, 12.688, 12.295], [4.666, 4.257, 12.374], [6.242, 1.891, 12.392], [2.41, 0.108, 12.531], [4.71, 10.63, 12.653], [1.971, 3.672, 12.628], [7.382, 4.625, 12.647], [1.346, 6.278, 13.702], [7.071, 10.51, 13.708], [8.496, 1.911, 13.842], [4.144, 2.121, 13.916], [2.55, 10.593, 13.928], [5.388, 6.184, 14.043], [6.124, 0.172, 14.697], [3.505, 8.083, 15.062], [7.714, 6.22, 15.113], [0.382, 8.837, 15.06], [4.862, 10.631, 15.182], [0.521, 4.122, 15.168], [1.963, 1.945, 15.207], [3.371, 12.794, 15.237], [6.296, 8.427, 15.262], [0.496, 12.261, 15.235], [3.386, 4.716, 15.365], [6.319, 3.43, 15.35], [4.141, 1.921, 16.592], [7.058, 10.63, 16.493], [1.246, 6.328, 16.487], [8.458, 1.935, 16.544], [2.686, 10.638, 16.599], [5.653, 6.306, 16.685], [4.857, 4.109, 17.997], [7.768, 12.792, 17.904], [1.975, 8.453, 17.886], [1.983, 3.54, 17.959], [4.951, 12.273, 17.828], [7.781, 7.924, 17.939], [7.75, 4.7, 17.919], [1.968, 0.314, 17.948], [4.822, 9.019, 17.947], [6.323, 1.944, 17.942], [0.51, 10.59, 17.933], [3.405, 6.294, 17.909], [8.488, 1.942, 19.313], [2.671, 10.607, 19.349], [5.521, 6.268, 19.386], [4.178, 1.946, 19.351], [7.003, 10.615, 19.3], [1.244, 6.3, 19.291], [0.539, 4.132, 20.654], [3.423, 12.779, 20.648], [6.282, 8.441, 20.685], [6.349, 3.563, 20.674], [0.533, 12.228, 20.626], [3.408, 7.896, 20.653], [3.394, 4.674, 20.679], [6.294, 0.339, 20.622], [0.495, 9.013, 20.668], [2.002, 1.966, 20.646], [4.843, 10.613, 20.692], [7.727, 6.269, 20.636], [4.143, 1.928, 22.111], [7.052, 10.624, 22.041], [1.2, 6.307, 22.05], [8.532, 1.974, 22.051], [2.653, 10.643, 22.108], [5.586, 6.25, 22.124]]}, "structure_relaxed_in_r2scan": {"lattice_angstrom": [[8.672, 0.0, 0.0], [0.0, 13.008, 0.0], [2.53, -0.113, 39.154]], "species": ["Y", "Y", "Y", "Y", "Y", "Y", "Rh", "Rh", "Rh", "Rh", "Rh", "Rh", "Rh", "Rh", "Rh", "Rh", "Rh", "Rh", "Y", "Y", "Rh", "Rh", "Y", "Ga", "Y", "Rh", "Y", "Y", "Rh", "Rh", "Ga", "Ga", "Ga", "Ga", "Ga", "Rh", "Y", "Sb", "Sb", "Sb", "Sb", "Sb", "Sb", "Ga", "Ga", "Ga", "Ga", "Ga", "Ga", "Sb", "Sb", "Sb", "Sb", "Sb", "Sb", "Ga", "Ga", "Ga", "Ga", "Ga", "Ga", "Sb", "Sb", "Sb", "Sb", "Sb", "Sb", "Ga", "Ga", "Ga", "Ga", "Ga", "Ga", "Sb", "Sb", "Sb", "Sb", "Sb", "Sb", "Ga", "Ga", "Ga", "Ga", "Ga", "Ga", "Sb", "Sb", "Sb", "Sb", "Sb", "Sb", "Ga", "Ga", "Ga", "Ga", "Ga", "Ga", "Sb", "Sb", "Sb", "Sb", "Sb", "Sb", "Ga", "Ga", "Ga", "Ga", "Ga", "Ga", "Sb", "Sb", "Sb", "Sb", "Sb", "Sb", "Y", "Ga", "Ga", "Ga", "Ga", "Rh", "Sb", "Sb", "Sb", "Ga", "Rh", "Sb", "Sb", "Y", "Rh", "Rh", "Rh", "Y", "Ga", "Y", "Y", "Rh", "Rh", "Rh", "Rh", "Rh", "Rh", "Y", "Y", "Rh", "Y", "Rh", "Rh", "Rh", "Rh", "Rh", "Y", "Y", "Y", "Rh", "Rh", "Rh", "Rh", "Rh", "Rh", "Rh", "Rh", "Rh", "Y", "Y", "Y", "Y", "Y", "Y", "Rh", "Rh", "Rh", "Rh", "Rh", "Rh", "Rh", "Rh", "Rh", "Rh", "Rh", "Rh", "Y", "Y", "Y", "Y", "Y", "Y", "Rh", "Rh", "Rh", "Rh", "Rh", "Rh", "Rh", "Rh", "Rh"], "cartesian_positions_angstrom": [[8.119, 0.444, -15.86], [5.152, 7.996, -15.818], [2.387, 12.372, -15.827], [8.143, 3.703, -15.783], [2.264, 9.131, -15.816], [5.198, 4.782, -15.718], [5.24, 12.931, -15.808], [3.832, 2.118, -15.8], [0.854, 6.397, -15.835], [8.088, 8.564, -15.725], [6.623, 10.696, -15.637], [2.313, 4.194, -15.642], [7.402, 6.405, -14.406], [5.975, 2.045, -14.396], [4.358, 10.889, -14.332], [2.798, 6.305, -14.188], [1.809, 1.972, -14.222], [0.206, 10.694, -14.241], [6.728, 12.333, -13.232], [6.484, 8.953, -13.172], [8.206, 1.905, -13.11], [3.676, 8.648, -13.177], [3.823, 0.459, -13.033], [0.925, 12.734, -13.086], [0.936, 8.141, -13.05], [5.148, 6.39, -13.106], [0.752, 4.729, -12.99], [3.98, 3.803, -12.894], [6.721, 4.19, -12.831], [2.19, 10.844, -11.987], [4.574, 10.688, -11.804], [7.275, 6.403, -11.72], [3.144, 6.561, -11.679], [6.191, 2.0, -11.651], [1.615, 2.096, -11.613], [8.333, 0.614, -10.731], [8.503, 10.844, -10.525], [2.256, 12.868, -10.22], [5.905, 12.681, -10.207], [2.285, 8.754, -10.205], [6.577, 4.188, -10.085], [6.534, 8.438, -10.05], [2.228, 4.366, -10.082], [4.415, 4.374, -8.526], [0.088, 8.548, -8.482], [0.038, 4.334, -8.512], [4.356, 8.667, -8.495], [8.62, 0.113, -8.394], [4.13, 0.03, -8.29], [4.331, 2.241, -6.906], [4.326, 6.514, -6.929], [4.321, 10.808, -6.892], [0.02, 2.233, -6.869], [0.014, 6.461, -6.899], [-0.014, 10.832, -6.964], [6.504, 10.84, -5.366], [6.504, 2.168, -5.366], [6.504, 6.504, -5.366], [2.168, 10.84, -5.366], [2.168, 2.168, -5.366], [2.168, 6.504, -5.366], [6.504, 13.008, -3.833], [6.504, 4.336, -3.833], [6.504, 8.672, -3.833], [2.168, 13.008, -3.833], [2.168, 4.336, -3.833], [2.168, 8.672, -3.833], [0.0, 8.672, -2.3], [0.0, 0.0, -2.3], [0.0, 4.336, -2.3], [4.336, 8.672, -2.3], [4.336, 0.0, -2.3], [4.336, 4.336, -2.3], [0.0, 10.84, -0.766], [0.0, 2.168, -0.766], [0.0, 6.504, -0.766], [4.336, 10.84, -0.766], [4.336, 2.168, -0.766], [4.336, 6.504, -0.766], [2.168, 6.504, 0.766], [2.168, 10.84, 0.766], [2.168, 2.168, 0.766], [6.504, 6.504, 0.766], [6.504, 10.84, 0.766], [6.504, 2.168, 0.766], [2.168, 8.672, 2.3], [2.168, 13.008, 2.3], [2.168, 4.336, 2.3], [6.504, 8.672, 2.3], [6.504, 13.008, 2.3], [6.504, 4.336, 2.3], [4.336, 4.336, 3.833], [4.336, 8.672, 3.833], [4.336, 0.0, 3.833], [0.0, 4.336, 3.833], [0.0, 8.672, 3.833], [0.0, 0.0, 3.833], [4.336, 6.504, 5.366], [4.336, 10.84, 5.366], [4.336, 2.168, 5.366], [0.0, 6.504, 5.366], [0.0, 10.84, 5.366], [0.0, 2.168, 5.366], [6.488, 2.139, 6.898], [6.519, 6.579, 6.914], [6.504, 10.82, 6.874], [2.176, 2.014, 6.941], [2.169, 6.522, 6.894], [2.16, 10.777, 6.91], [2.282, 4.3, 8.323], [6.545, 4.384, 8.368], [6.283, 12.964, 8.434], [2.342, 8.622, 8.548], [2.201, 12.858, 8.584], [6.268, 8.756, 8.564], [4.249, 10.724, 9.678], [0.07, 8.968, 9.71], [8.527, 12.362, 9.754], [0.11, 4.391, 9.78], [4.401, 4.506, 9.922], [7.079, 10.469, 10.752], [4.095, 2.031, 10.937], [8.559, 1.98, 11.126], [0.326, 6.656, 11.226], [5.821, 12.66, 11.37], [2.953, 9.178, 11.559], [3.524, 6.656, 12.253], [0.61, 10.342, 12.246], [6.416, 8.129, 12.303], [8.146, 12.68, 12.294], [4.635, 4.288, 12.338], [6.24, 1.875, 12.379], [2.417, 0.054, 12.487], [4.734, 10.594, 12.618], [1.965, 3.655, 12.67], [7.359, 4.606, 12.646], [1.282, 6.27, 13.714], [7.069, 10.497, 13.74], [8.536, 1.924, 13.867], [4.117, 2.102, 13.933], [2.574, 10.599, 13.931], [5.422, 6.21, 14.084], [6.135, 0.174, 14.628], [3.5, 8.104, 15.084], [7.721, 6.228, 15.17], [0.365, 8.856, 15.073], [4.854, 10.654, 15.156], [0.499, 4.124, 15.224], [1.965, 1.982, 15.294], [3.365, 12.823, 15.25], [6.284, 8.431, 15.296], [0.5, 12.254, 15.209], [3.394, 4.753, 15.358], [6.288, 3.418, 15.327], [4.154, 1.926, 16.622], [7.036, 10.65, 16.53], [1.265, 6.335, 16.514], [8.436, 1.939, 16.568], [2.705, 10.657, 16.642], [5.676, 6.322, 16.747], [4.856, 4.12, 18.004], [7.781, 12.792, 17.934], [1.979, 8.469, 17.923], [1.999, 3.553, 17.973], [4.96, 12.293, 17.788], [7.796, 7.925, 17.956], [7.752, 4.681, 17.938], [1.961, 0.312, 17.946], [4.836, 9.05, 17.943], [6.337, 1.975, 17.972], [0.511, 10.596, 17.923], [3.41, 6.302, 17.913], [8.5, 1.942, 19.319], [2.668, 10.622, 19.338], [5.535, 6.276, 19.388], [4.17, 1.927, 19.331], [7.014, 10.616, 19.291], [1.249, 6.312, 19.293], [0.536, 4.136, 20.661], [3.42, 12.787, 20.647], [6.28, 8.447, 20.681], [6.355, 3.56, 20.699], [0.537, 12.237, 20.658], [3.413, 7.906, 20.641], [3.393, 4.666, 20.685], [6.287, 0.327, 20.613], [0.484, 9.024, 20.701], [2.002, 1.972, 20.642], [4.839, 10.614, 20.693], [7.735, 6.279, 20.632], [4.128, 1.914, 22.113], [7.036, 10.641, 22.02], [1.194, 6.308, 22.036], [8.543, 1.98, 22.051], [2.658, 10.647, 22.086], [5.61, 6.255, 22.119]]}}, {"contact_face": "(111)", "contact_strains_percent": [-1.9, -5.6], "area_angstrom2": 112.8, "formula": "Ga42Rh65Sb49Y40", "electron_barrier_eV": 0.08, "hole_barrier_eV": 0.45, "interface_energy_J_per_m2": 0.25, "rough_electron_barriers_at_the_semiconductors_upper_and_lower_faces_from_the_field_in_its_middle_eV": [0.3, -0.13], "k_mesh": [4, 2, 1], "largest_force_eV_per_angstrom": 0.073, "relaxation_settled": true, "thickest_mixed_layer_angstrom": 3.3, "contact_atoms": 105, "contact_atoms_over_3.6_angstrom_from_the_semiconductors": 72, "structure_from_the_learned_potential": {"lattice_angstrom": [[-8.672, 0.0, 0.0], [-4.336, -13.008, 0.0], [-5.606, -6.406, 39.967]], "species": ["Rh", "Rh", "Rh", "Rh", "Rh", "Rh", "Rh", "Rh", "Rh", "Rh", "Rh", "Rh", "Rh", "Rh", "Rh", "Y", "Y", "Y", "Y", "Y", "Rh", "Rh", "Rh", "Rh", "Y", "Rh", "Y", "Y", "Y", "Y", "Sb", "Sb", "Sb", "Sb", "Sb", "Sb", "Ga", "Ga", "Ga", "Ga", "Ga", "Ga", "Sb", "Sb", "Sb", "Sb", "Sb", "Sb", "Ga", "Ga", "Ga", "Ga", "Ga", "Ga", "Sb", "Sb", "Sb", "Sb", "Sb", "Sb", "Ga", "Ga", "Ga", "Ga", "Ga", "Ga", "Sb", "Sb", "Sb", "Sb", "Sb", "Sb", "Ga", "Ga", "Ga", "Ga", "Ga", "Ga", "Sb", "Sb", "Sb", "Sb", "Sb", "Sb", "Ga", "Ga", "Ga", "Ga", "Ga", "Ga", "Sb", "Sb", "Sb", "Sb", "Sb", "Sb", "Ga", "Ga", "Ga", "Ga", "Ga", "Ga", "Sb", "Sb", "Sb", "Sb", "Sb", "Sb", "Ga", "Ga", "Ga", "Ga", "Ga", "Y", "Sb", "Sb", "Ga", "Sb", "Sb", "Sb", "Y", "Sb", "Y", "Y", "Y", "Rh", "Y", "Rh", "Rh", "Rh", "Rh", "Sb", "Y", "Y", "Y", "Y", "Rh", "Rh", "Rh", "Rh", "Rh", "Rh", "Rh", "Rh", "Rh", "Rh", "Rh", "Rh", "Rh", "Rh", "Rh", "Y", "Y", "Y", "Y", "Y", "Rh", "Rh", "Rh", "Rh", "Rh", "Y", "Y", "Y", "Y", "Y", "Rh", "Rh", "Rh", "Rh", "Rh", "Rh", "Rh", "Rh", "Rh", "Rh", "Rh", "Rh", "Rh", "Rh", "Rh", "Y", "Y", "Y", "Y", "Y", "Rh", "Rh", "Rh", "Rh", "Rh", "Y", "Y", "Y", "Y", "Y"], "cartesian_positions_angstrom": [[-5.658, -7.754, -14.871], [-9.993, -5.23, -14.836], [-7.716, -3.922, -14.773], [-3.381, -9.063, -14.777], [-5.593, -12.992, -14.806], [-3.37, -1.312, -14.675], [-9.921, -10.386, -14.748], [-7.711, -11.671, -14.723], [-5.584, -2.588, -14.744], [-3.531, -6.447, -14.61], [-12.102, -11.666, -14.619], [-7.767, -1.315, -14.61], [-7.866, -6.538, -14.605], [-7.757, -9.121, -14.496], [-3.425, -3.863, -14.495], [-9.896, -12.986, -13.305], [-5.87, -5.236, -13.076], [-10.212, -7.746, -13.076], [-5.184, -9.78, -12.893], [-9.505, -3.197, -12.88], [-7.039, -12.966, -12.546], [-2.777, -5.237, -12.332], [-7.112, -7.743, -12.33], [-11.18, -10.574, -12.211], [-4.335, -12.979, -12.176], [-6.828, -2.374, -12.179], [-4.025, -2.526, -11.919], [-8.368, -10.439, -11.921], [-4.232, -6.524, -10.366], [-8.571, -6.472, -10.36], [-6.373, -0.039, -10.266], [-6.496, -4.116, -10.16], [-10.831, -8.881, -10.158], [-2.314, 0.003, -10.044], [-6.464, -8.808, -9.982], [-2.132, -4.182, -9.98], [-8.646, 0.001, -8.676], [-4.392, -0.004, -8.455], [-8.697, -8.821, -8.422], [-4.364, -4.182, -8.421], [-8.586, -4.174, -8.4], [-4.249, -8.824, -8.4], [-8.666, -6.503, -6.954], [-8.662, -2.05, -6.915], [-4.329, -6.498, -6.954], [-4.349, -2.114, -6.856], [-8.688, -10.894, -6.861], [-4.323, -10.95, -6.918], [-6.504, -10.84, -5.366], [-6.504, -6.504, -5.366], [-10.84, -10.84, -5.366], [-2.168, -6.504, -5.366], [-2.168, -2.168, -5.366], [-6.504, -2.168, -5.366], [-6.504, -8.672, -3.833], [-6.504, -4.336, -3.833], [-10.84, -8.672, -3.833], [-2.168, -4.336, -3.833], [-2.168, 0.0, -3.833], [-6.504, 0.0, -3.833], [0.0, 0.0, -2.3], [-4.336, -8.672, -2.3], [-4.336, 0.0, -2.3], [-8.672, -8.672, -2.3], [-8.672, -4.336, -2.3], [-4.336, -4.336, -2.3], [-4.336, -10.84, -0.766], [-4.336, -6.504, -0.766], [-8.672, -10.84, -0.766], [-8.672, -6.504, -0.766], [-8.672, -2.168, -0.766], [-4.336, -2.168, -0.766], [-6.504, -2.168, 0.766], [-10.84, -10.84, 0.766], [-2.168, -2.168, 0.766], [-6.504, -10.84, 0.766], [-6.504, -6.504, 0.766], [-2.168, -6.504, 0.766], [-6.504, 0.0, 2.3], [-10.84, -8.672, 2.3], [-2.168, 0.0, 2.3], [-6.504, -8.672, 2.3], [-6.504, -4.336, 2.3], [-2.168, -4.336, 2.3], [-4.336, -4.336, 3.833], [-4.336, 0.0, 3.833], [-8.672, -4.336, 3.833], [0.0, 0.0, 3.833], [-4.336, -8.672, 3.833], [-8.672, -8.672, 3.833], [-4.336, -2.168, 5.366], [-8.672, -10.84, 5.366], [-8.672, -2.168, 5.366], [-4.336, -10.84, 5.366], [-4.336, -6.504, 5.366], [-8.672, -6.504, 5.366], [-2.169, -6.559, 6.942], [-2.159, -2.274, 6.855], [-6.504, -6.576, 6.877], [-6.499, -2.201, 6.915], [-10.869, -10.715, 6.993], [-6.505, -10.779, 6.855], [-2.345, -0.038, 8.251], [-6.289, -8.694, 8.414], [-6.36, -4.396, 8.416], [-2.002, -4.371, 8.452], [-6.643, 0.012, 8.434], [-10.972, -8.609, 8.717], [-8.52, -8.63, 9.82], [-0.335, -0.118, 9.85], [-4.378, -0.033, 9.914], [-4.16, -4.265, 9.95], [-8.465, -4.46, 10.023], [-4.705, -7.823, 10.938], [-8.705, -10.85, 11.474], [-7.743, -6.626, 11.502], [-11.216, -9.734, 11.548], [-8.975, -2.29, 11.553], [-5.001, -10.919, 11.574], [-4.563, -2.184, 11.6], [-11.204, -12.984, 11.806], [-3.309, -5.442, 12.226], [-6.664, -3.83, 13.241], [-2.382, -1.043, 13.451], [-7.0, -9.071, 13.69], [-4.003, -9.117, 13.691], [-10.357, -7.627, 13.776], [-8.166, -1.495, 13.978], [-8.207, -11.571, 14.007], [-3.925, -3.57, 13.965], [-7.939, -6.348, 14.06], [-10.711, -11.029, 14.216], [-9.775, -4.04, 14.504], [-5.055, -6.451, 14.645], [-5.056, -11.635, 14.7], [-5.379, -1.08, 14.784], [-7.373, -12.882, 16.193], [-11.79, -12.922, 16.335], [-3.13, -2.451, 16.233], [-7.413, -5.069, 16.272], [-7.452, -2.51, 16.342], [-3.111, -5.052, 16.265], [-5.276, -8.997, 16.199], [-7.397, -10.325, 16.303], [-7.408, -7.65, 16.327], [-3.13, -7.677, 16.298], [-9.588, -6.361, 16.254], [-5.283, -3.766, 16.256], [-11.803, -10.256, 16.424], [-0.932, -1.256, 16.193], [-9.545, -11.645, 16.505], [-9.581, -8.967, 17.661], [-5.287, -6.389, 17.935], [-9.607, -3.788, 17.873], [-5.247, -1.192, 18.01], [-5.298, -11.595, 17.964], [-2.393, -1.172, 18.481], [-11.104, -11.586, 18.57], [-6.692, -8.987, 18.521], [-2.391, -6.388, 18.488], [-6.713, -3.808, 18.552], [-8.21, -11.533, 19.164], [-3.817, -8.983, 19.153], [-8.208, -6.404, 19.131], [-3.842, -3.803, 19.099], [-8.194, -1.198, 19.104], [-1.701, -2.488, 20.73], [-10.376, -12.895, 20.781], [-6.032, -10.285, 20.809], [-10.365, -7.695, 20.795], [-6.035, -5.09, 20.812], [-6.038, -12.891, 20.742], [-10.374, -10.284, 20.792], [-6.032, -7.692, 20.808], [-10.367, -5.08, 20.785], [-6.034, -2.489, 20.782], [-3.861, -1.179, 20.745], [-12.543, -11.597, 20.816], [-8.207, -8.985, 20.747], [-3.869, -6.386, 20.74], [-8.201, -3.79, 20.781], [-8.223, -11.595, 22.427], [-3.916, -8.988, 22.439], [-8.193, -6.39, 22.409], [-3.911, -3.782, 22.404], [-8.221, -1.185, 22.395], [-9.692, -3.744, 23.032], [-5.318, -1.178, 23.014], [-5.348, -11.616, 23.03], [-9.675, -9.011, 23.051], [-5.29, -6.392, 23.061], [-2.463, -1.205, 23.595], [-11.142, -11.574, 23.603], [-6.853, -8.989, 23.717], [-2.454, -6.386, 23.528], [-6.848, -3.788, 23.704]]}, "structure_relaxed_in_r2scan": {"lattice_angstrom": [[-8.672, 0.0, 0.0], [-4.336, -13.008, 0.0], [-5.559, -6.444, 39.992]], "species": ["Rh", "Rh", "Rh", "Rh", "Rh", "Rh", "Rh", "Rh", "Rh", "Rh", "Rh", "Rh", "Rh", "Rh", "Rh", "Y", "Y", "Y", "Y", "Y", "Rh", "Rh", "Rh", "Rh", "Y", "Rh", "Y", "Y", "Y", "Y", "Sb", "Sb", "Sb", "Sb", "Sb", "Sb", "Ga", "Ga", "Ga", "Ga", "Ga", "Ga", "Sb", "Sb", "Sb", "Sb", "Sb", "Sb", "Ga", "Ga", "Ga", "Ga", "Ga", "Ga", "Sb", "Sb", "Sb", "Sb", "Sb", "Sb", "Ga", "Ga", "Ga", "Ga", "Ga", "Ga", "Sb", "Sb", "Sb", "Sb", "Sb", "Sb", "Ga", "Ga", "Ga", "Ga", "Ga", "Ga", "Sb", "Sb", "Sb", "Sb", "Sb", "Sb", "Ga", "Ga", "Ga", "Ga", "Ga", "Ga", "Sb", "Sb", "Sb", "Sb", "Sb", "Sb", "Ga", "Ga", "Ga", "Ga", "Ga", "Ga", "Sb", "Sb", "Sb", "Sb", "Sb", "Sb", "Ga", "Ga", "Ga", "Ga", "Ga", "Y", "Sb", "Sb", "Ga", "Sb", "Sb", "Sb", "Y", "Sb", "Y", "Y", "Y", "Rh", "Y", "Rh", "Rh", "Rh", "Rh", "Sb", "Y", "Y", "Y", "Y", "Rh", "Rh", "Rh", "Rh", "Rh", "Rh", "Rh", "Rh", "Rh", "Rh", "Rh", "Rh", "Rh", "Rh", "Rh", "Y", "Y", "Y", "Y", "Y", "Rh", "Rh", "Rh", "Rh", "Rh", "Y", "Y", "Y", "Y", "Y", "Rh", "Rh", "Rh", "Rh", "Rh", "Rh", "Rh", "Rh", "Rh", "Rh", "Rh", "Rh", "Rh", "Rh", "Rh", "Y", "Y", "Y", "Y", "Y", "Rh", "Rh", "Rh", "Rh", "Rh", "Y", "Y", "Y", "Y", "Y"], "cartesian_positions_angstrom": [[-5.698, -7.755, -14.892], [-10.03, -5.184, -14.852], [-7.743, -3.887, -14.792], [-3.415, -9.053, -14.741], [-5.639, -12.966, -14.936], [-3.391, -1.296, -14.627], [-9.961, -10.42, -14.874], [-7.72, -11.622, -14.64], [-5.628, -2.53, -14.808], [-3.57, -6.43, -14.659], [-12.136, -11.67, -14.64], [-7.813, -1.278, -14.58], [-7.901, -6.5, -14.621], [-7.844, -9.08, -14.526], [-3.497, -3.852, -14.49], [-9.927, -12.974, -13.327], [-5.902, -5.193, -13.09], [-10.24, -7.735, -13.087], [-5.263, -9.797, -12.926], [-9.483, -3.182, -12.865], [-7.008, -12.949, -12.551], [-2.736, -5.194, -12.359], [-7.089, -7.765, -12.362], [-11.219, -10.52, -12.308], [-4.314, -12.939, -12.218], [-6.818, -2.325, -12.105], [-4.029, -2.516, -11.922], [-8.407, -10.448, -11.902], [-4.217, -6.518, -10.433], [-8.555, -6.488, -10.411], [-6.316, -0.12, -10.289], [-6.464, -4.131, -10.172], [-10.822, -8.902, -10.199], [-2.321, -0.044, -10.064], [-6.446, -8.844, -10.013], [-2.107, -4.17, -9.997], [-8.607, -0.01, -8.719], [-4.391, -0.026, -8.441], [-8.686, -8.798, -8.422], [-4.34, -4.234, -8.403], [-8.565, -4.229, -8.379], [-4.238, -8.792, -8.393], [-8.668, -6.528, -6.921], [-8.656, -2.058, -6.936], [-4.33, -6.504, -6.921], [-4.343, -2.14, -6.855], [-8.684, -10.893, -6.871], [-4.32, -10.958, -6.942], [-6.504, -10.84, -5.366], [-6.504, -6.504, -5.366], [-10.84, -10.84, -5.366], [-2.168, -6.504, -5.366], [-2.168, -2.168, -5.366], [-6.504, -2.168, -5.366], [-6.504, -8.672, -3.833], [-6.504, -4.336, -3.833], [-10.84, -8.672, -3.833], [-2.168, -4.336, -3.833], [-2.168, 0.0, -3.833], [-6.504, 0.0, -3.833], [0.0, 0.0, -2.3], [-4.336, -8.672, -2.3], [-4.336, 0.0, -2.3], [-8.672, -8.672, -2.3], [-8.672, -4.336, -2.3], [-4.336, -4.336, -2.3], [-4.336, -10.84, -0.766], [-4.336, -6.504, -0.766], [-8.672, -10.84, -0.766], [-8.672, -6.504, -0.766], [-8.672, -2.168, -0.766], [-4.336, -2.168, -0.766], [-6.504, -2.168, 0.766], [-10.84, -10.84, 0.766], [-2.168, -2.168, 0.766], [-6.504, -10.84, 0.766], [-6.504, -6.504, 0.766], [-2.168, -6.504, 0.766], [-6.504, 0.0, 2.3], [-10.84, -8.672, 2.3], [-2.168, 0.0, 2.3], [-6.504, -8.672, 2.3], [-6.504, -4.336, 2.3], [-2.168, -4.336, 2.3], [-4.336, -4.336, 3.833], [-4.336, 0.0, 3.833], [-8.672, -4.336, 3.833], [0.0, 0.0, 3.833], [-4.336, -8.672, 3.833], [-8.672, -8.672, 3.833], [-4.336, -2.168, 5.366], [-8.672, -10.84, 5.366], [-8.672, -2.168, 5.366], [-4.336, -10.84, 5.366], [-4.336, -6.504, 5.366], [-8.672, -6.504, 5.366], [-2.163, -6.554, 6.946], [-2.153, -2.244, 6.863], [-6.506, -6.558, 6.882], [-6.5, -2.177, 6.91], [-10.861, -10.685, 6.976], [-6.502, -10.771, 6.866], [-2.303, -0.024, 8.282], [-6.313, -8.677, 8.432], [-6.366, -4.364, 8.404], [-1.974, -4.348, 8.452], [-6.643, 0.043, 8.402], [-11.025, -8.598, 8.692], [-8.572, -8.63, 9.82], [-0.279, -0.116, 9.887], [-4.404, 0.007, 9.862], [-4.165, -4.144, 9.916], [-8.438, -4.459, 10.054], [-4.7, -7.896, 10.969], [-8.672, -10.874, 11.476], [-7.697, -6.637, 11.518], [-11.2, -9.708, 11.636], [-8.94, -2.293, 11.579], [-4.99, -10.917, 11.618], [-4.582, -2.094, 11.584], [-11.201, -12.889, 11.893], [-3.42, -5.398, 12.153], [-6.619, -3.814, 13.204], [-2.368, -1.044, 13.429], [-7.09, -9.092, 13.781], [-4.105, -9.084, 13.829], [-10.424, -7.489, 13.639], [-8.097, -1.5, 14.021], [-8.094, -11.707, 14.017], [-3.856, -3.546, 13.959], [-7.931, -6.326, 14.088], [-10.451, -10.589, 14.28], [-9.805, -3.999, 14.519], [-5.096, -6.47, 14.617], [-4.957, -11.627, 14.725], [-5.415, -1.036, 14.808], [-7.354, -12.912, 16.368], [-11.881, -12.985, 16.492], [-3.226, -2.48, 16.389], [-7.431, -5.123, 16.401], [-7.519, -2.532, 16.478], [-3.202, -5.064, 16.325], [-5.335, -9.002, 16.292], [-7.416, -10.373, 16.323], [-7.468, -7.65, 16.404], [-3.146, -7.704, 16.175], [-9.639, -6.33, 16.133], [-5.38, -3.752, 16.074], [-11.849, -10.312, 16.467], [-1.012, -1.365, 16.067], [-9.596, -11.742, 16.459], [-9.63, -9.002, 17.535], [-5.268, -6.434, 17.908], [-9.658, -3.859, 17.893], [-5.294, -1.214, 18.049], [-5.327, -11.628, 18.001], [-2.37, -1.232, 18.555], [-11.077, -11.6, 18.641], [-6.728, -9.036, 18.56], [-2.375, -6.456, 18.471], [-6.674, -3.851, 18.564], [-8.238, -11.552, 19.178], [-3.82, -9.024, 19.143], [-8.228, -6.476, 19.142], [-3.866, -3.834, 19.138], [-8.228, -1.236, 19.176], [-1.707, -2.511, 20.841], [-10.392, -12.917, 20.842], [-6.073, -10.311, 20.844], [-10.392, -7.717, 20.848], [-6.041, -5.111, 20.872], [-6.071, -12.926, 20.843], [-10.391, -10.317, 20.864], [-6.054, -7.727, 20.828], [-10.392, -5.126, 20.797], [-6.066, -2.526, 20.849], [-3.893, -1.219, 20.701], [-12.583, -11.62, 20.766], [-8.244, -9.002, 20.732], [-3.903, -6.427, 20.61], [-8.228, -3.842, 20.674], [-8.239, -11.611, 22.447], [-3.923, -9.018, 22.421], [-8.183, -6.41, 22.407], [-3.893, -3.814, 22.412], [-8.23, -1.224, 22.435], [-9.619, -3.815, 23.034], [-5.298, -1.222, 23.02], [-5.338, -11.625, 23.035], [-9.642, -9.023, 23.082], [-5.241, -6.44, 23.027], [-2.481, -1.222, 23.639], [-11.157, -11.608, 23.634], [-6.835, -9.016, 23.753], [-2.447, -6.425, 23.522], [-6.811, -3.811, 23.716]]}}], "notes_on_the_results": {"notes": ["in cell 2 the two interfaces together are rich in the semiconductor's anions, as the search could choose among a face's endings and add atoms; a real contact with fewer to draw on could have another barrier", "the chemical potentials given are in the middle of the range that the two crystals allow; the search could add or remove atoms at those, as if from a reservoir, and the interface energy includes what that gained; had the two crystals been their only source, with pure elements left over, the same cells would give about 0.8 J/m², or less if those elements reacted in turn", "at electron barriers under 0.20 eV the Fermi level is inside r²SCAN's own conduction band, whose electrons may hold the barrier up", "in all of its cells the two crystals have mixed, so the interface isn't abrupt: the barrier there is that of the mixed layer found, and not of the contact's own crystal and face, and the interface energy includes the heat of that reaction, as far as this thin cell and short search let it go", "the calculated gap is 0.2 to 0.4 eV narrower than the measured one"]}, "run_times": ["structure search with the learned potential PET-MAD, 2 runs (196 atoms): 1,036 to 1,161 s each on 16 vCPUs (AMD EPYC).", "r²SCAN relaxation in our DFT code, 2 runs (196 atoms): 319 to 335 s each on 60 vCPUs (AMD EPYC).", "r²SCAN single point in our DFT code (196 atoms): 795 s on 60 vCPUs (AMD EPYC).", "r²SCAN single point in our DFT code (196 atoms): 405 s on 60 vCPUs (AMD EPYC)."]}